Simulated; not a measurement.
{"formula": "AlSiP", "space_group": "R3m", "property": "infrared spectrum", "method": {"name": "r²SCAN, from the harmonic vibrations at Γ and the Born charges", "program": "dft", "known_error": "In our tests of r²SCAN on 200 measured infrared and Raman lines of 41 crystals, half of the frequencies were within 1.6% and nine in ten within 7%, soft ones worst, but no intensity was compared with a measurement."}, "notes": ["By symmetry, the optical modes are 5A1 + 5E, seen in both Raman and infrared spectra.", "Only a few kinds of bond are examined in naming a mode's motion, so it may also stretch others.", "The lines are at their harmonic, transverse frequencies. Stability away from Γ wasn't calculated. Intensities are areas, averaged over directions and for a mole of the formula as it's written. A relative one has the largest as 100. Brackets give the direction of the field that is absorbed. Only the main shares of the kinetic energy are given.", "The remaining notes are on the crystal's structure and ground state.", "The gap in r²SCAN is typically 20 to 30% too narrow, by our tests."], "structure": {"cell": {"a": 3.856, "c": 28.693}, "sites": [["Al", "3a", 0, 0, 0], ["Al", "3a", 0, 0, 0.4445], ["Si", "3a", 0, 0, 0.2194], ["Si", "3a", 0, 0, 0.9133], ["P", "3a", 0, 0, 0.1397], ["P", "3a", 0, 0, 0.3623]], "relaxed_in": "r²SCAN", "starting_structure": "a calculated one from the Alexandria database"}, "values": {"infrared_active_lines": 10, "strongest_line_cm-1": 437, "its_intensity_km_per_mol": 447, "total_intensity_km_per_mol": 1035, "highest_polar_longitudinal_frequency_cm-1": 504, "lines": [{"frequency_cm-1": 98, "symmetry": "E (⊥ c)", "relative_intensity": 0, "raman_active": true, "kinetic_energy": "P 49%, Al 42%"}, {"frequency_cm-1": 107, "symmetry": "E (⊥ c)", "relative_intensity": 0, "raman_active": true, "kinetic_energy": "Si 57%, Al 22%, P 21%"}, {"frequency_cm-1": 274, "symmetry": "A1 (∥ c)", "relative_intensity": 0, "raman_active": true, "kinetic_energy": "P 51%, Si 33%, Al 16%"}, {"frequency_cm-1": 296, "symmetry": "A1 (∥ c)", "relative_intensity": 3, "raman_active": true, "kinetic_energy": "Al 48%, Si 29%, P 23%"}, {"frequency_cm-1": 418, "symmetry": "E (⊥ c)", "relative_intensity": 26, "raman_active": true, "kinetic_energy": "Al 53%, P 47%", "motion": "stretches Al–P"}, {"frequency_cm-1": 437, "symmetry": "E (⊥ c)", "relative_intensity": 100, "raman_active": true, "kinetic_energy": "Al 51%, P 47%", "motion": "stretches Al–P"}, {"frequency_cm-1": 441, "symmetry": "A1 (∥ c)", "relative_intensity": 2, "raman_active": true, "kinetic_energy": "Al 46%, Si 28%, P 26%"}, {"frequency_cm-1": 450, "symmetry": "A1 (∥ c)", "relative_intensity": 48, "raman_active": true, "kinetic_energy": "Al 52%, P 39%", "motion": "stretches Al–P"}, {"frequency_cm-1": 476, "symmetry": "A1 (∥ c)", "relative_intensity": 40, "raman_active": true, "kinetic_energy": "Si 68%, P 25%", "motion": "stretches Si–P"}, {"frequency_cm-1": 499, "symmetry": "E (⊥ c)", "relative_intensity": 13, "raman_active": true, "kinetic_energy": "Si 98%"}]}, "ground_state": {"method": "r²SCAN", "program": "dft", "energy_above_hull_meV_per_atom": 61, "magnetic_order": "none"}, "notes_on_the_results": {"notes": ["The Born charges, as means over directions and each element's atoms, are 2.16 for Al, 0.07 for Si and −2.22 for P. A line's dipole needn't follow from the mean Born charges, since their principal values run from −0.83 to 1.16 for Si."]}, "run_times": {"this_property": ["r²SCAN DFPT Γ-point phonons, permittivity and Born charges with their ground state (6 atoms, 121 k-points, further k-points of its own for the field's response): 16 s on 16 vCPUs (AMD EPYC)."]}}